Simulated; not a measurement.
{"formula": "Tl2ScSnSe4", "space_group": "P2/m", "property": "relaxed structure and formation energy", "method": {"name": "r²SCAN+rVV10", "program": "our DFT code"}, "notes": ["A learned potential took the relaxation's first steps, and DFT finished it. No distortion of lower symmetry was looked for, except any that an order of spins or orbitals brings, so the crystal may be unstable against one.", "The values with spin–orbit coupling rest on a further run, with no atom moved. All the others leave it out. In our tests on six compounds, our DFT code and VASP differed by 0.01 eV per atom on average in the coupling's effect on the formation energy.", "The hull is built from a list of measured and predicted phases of these elements, in the same method. Most of those were relaxed by a learned potential and then loosely by DFT, which in a few left the potential's cell as it was.", "In our tests the cohesive energies of 22 transition metals missed by 0.4 eV per atom on average, and a compound carries its elements' errors in proportion.", "Without spin–orbit coupling, which lowers free atoms of Tl, Pb, Bi and Po, the cohesive energy is too high.", "The states at the Fermi level are averaged over about 0.1 eV.", "A label such as Tl1 counts that element's sites, in the structure's order.", "Our list of phases has no other structure of this formula, so none was compared."], "values": {"formation_energy_eV_per_atom": -0.949, "energy_above_hull_meV_per_atom": 20, "cohesive_energy_eV_per_atom": 3.85, "band_gap_eV": 0.0, "states_at_fermi_level_per_eV_per_atom": 0.32, "unenhanced_sommerfeld_coefficient_mJ_per_K2_per_mol_of_atoms": 0.76, "density_g_per_cm3": 6.94, "volume_Å3_per_atom": 26.58, "magnetic_order": "none", "formation_energy_with_spin_orbit_eV_per_atom": -0.914, "band_gap_with_spin_orbit_eV": 0.0, "states_at_fermi_level_with_spin_orbit_per_eV_per_atom": 0.33, "dimensions_of_bonding": 3, "is_polar": false, "nearest_neighbours_Å": {"Sc–Se": 2.73, "Sn–Se": 2.82, "Tl–Se": 3.2}, "neighbours": {"Tl1": "6 Se (4 at 3.20 and 2 at 3.23 Å) [TlSe₆ octahedron, angles 75 to 105°]", "Tl2": "6 Se at 3.29 Å [TlSe₆ octahedron, angles 73 to 107°]", "Sc": "6 Se (4 at 2.73 and 2 at 2.75 Å) [ScSe₆ octahedron]", "Sn": "6 Se (4 at 2.82 and 2 at 2.83 Å) [SnSe₆ octahedron, angles 85 to 95°]", "Se1": "2 Sc at 2.73 Å, 1 Sn at 2.83 Å and 3 Tl (1 at 3.23 and 2 at 3.29 Å)", "Se2": "1 Sc at 2.75 Å, 2 Sn at 2.82 Å and 3 Tl (2 at 3.20 and 1 at 3.29 Å)"}, "shortest_distances_of_other_pairs_Å": {"Tl–Tl": 3.94, "Sc–Sc": 3.94, "Sn–Sn": 3.94}, "lowest_mixture_of_other_formulas": [{"formula": "TlScSe2", "space_group": "R-3m", "share_of_atoms": 0.5, "formation_energy_eV_per_atom": -1.457, "structure_is_from": "the Materials Project"}, {"formula": "Tl2SnSe3", "space_group": "Pnma", "share_of_atoms": 0.375, "formation_energy_eV_per_atom": -0.482, "structure_is_from": "the Materials Project"}, {"formula": "SnSe", "space_group": "Pnma", "share_of_atoms": 0.125, "formation_energy_eV_per_atom": -0.478, "structure_is_from": "the Materials Project"}], "energy_above_that_mixture_meV_per_atom": 20}, "structure": {"cell": {"a": 7.077, "b": 3.939, "c": 7.951, "beta": 106.42}, "sites": [["Tl", "1a", 0, 0, 0], ["Tl", "1e", 0.5, 0.5, 0], ["Sc", "1f", 0, 0.5, 0.5], ["Sn", "1g", 0.5, 0, 0.5], ["Se", "2m", 0.2233, 0, 0.6971], ["Se", "2n", 0.2552, 0.5, 0.2955]], "relaxed_in": "r²SCAN+rVV10", "before_relaxation": {"source": "a calculated one from the Alexandria database", "space_group": "P2/m", "cell": {"a": 7.191, "b": 4.01, "c": 8.003, "beta": 106.63}, "sites": [["Tl", "1a", 0, 0, 0], ["Tl", "1e", 0.5, 0.5, 0], ["Sc", "1f", 0, 0.5, 0.5], ["Sn", "1g", 0.5, 0, 0.5], ["Se", "2m", 0.2211, 0, 0.6958], ["Se", "2n", 0.2522, 0.5, 0.2961]]}}, "notes_on_the_results": {"notes": ["Through its 6 Se, Tl1 shares edges with 6 Tl, 4 Sc and 2 Sn, and corners with 6 Sn. Through its 6 Se, Tl2 shares edges with 6 Tl, 2 Sc and 4 Sn, and corners with 6 Sc. Through its 6 Se, Sc shares edges with 6 Tl, 2 Sc and 4 Sn, and corners with 6 Tl. Through its 6 Se, Sn shares edges with 6 Tl, 4 Sc and 2 Sn, and corners with 6 Tl.", "The formation energy is relative to hcp Tl, hcp Sc (ferromagnetic in r²SCAN+rVV10, unlike the real metal; the moments lower that metal by about 40 meV per Sc atom), grey Sn and trigonal Se.", "No lower state came from starting with parallel or opposed spins."], "on_the_method": {"known_error": "On compounds with a large volume per atom in our tests, it missed measured formation enthalpies by 0.06 eV per atom and volumes by 1.7% on average. Its competing phases and elements may have used any of our builds. Put on one zero, their energies agreed within 0.13 meV per atom in nine of ten, but about one magnetic run in fifty ended in another state."}}, "run_times": {"relaxation_and_ground_state": ["The learned potential PET-MAD, first guess at the structure, which DFT may not use (8 atoms): 14 s on 4 vCPUs (AMD EPYC).", "Our DFT code, r²SCAN+rVV10 single point, 4 runs (8 atoms): from 18 s (160 k-points, light settings) to 31 s (48 k-points, spin-polarised) on 4 vCPUs (Intel Xeon), summing to 98 s.", "Our DFT code, r²SCAN+rVV10 single point, 7 runs (spin-polarised, light settings): from 9 s (8 atoms, 160 k-points) to 19 s (16 atoms, 80 k-points) on 16 vCPUs (Intel Xeon), summing to 1.8 min.", "Our DFT code, r²SCAN+rVV10 relaxation, 2 runs (8 atoms, 6 steps): 21 s (168 k-points) and 26 s (420 k-points) on 16 vCPUs (Intel Xeon).", "Our DFT code, r²SCAN+rVV10 single point with band energies (8 atoms, 210 k-points, bands at 311 k-points): 14 s on 16 vCPUs (Intel Xeon).", "Our DFT code, r²SCAN+rVV10 single point with density of states (8 atoms, 96 k-points, 768-point k-mesh for the density of states): 14 s on 16 vCPUs (Intel Xeon).", "Our DFT code, r²SCAN+rVV10+SOC single point with density of states (8 atoms, 96 k-points, 768-point k-mesh for the density of states): 26 s on 16 vCPUs (Intel Xeon).", "Together these used 63 vCPU-minutes."]}}